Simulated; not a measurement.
{"formula": "Pd5Au4Al4", "space_group": "I4/m", "property": "Bader charges", "method": {"name": "r²SCAN, with Bader's analysis of the density", "program": "our DFT code", "known_error": "In our tests on over 100 crystals, our DFT code's and VASP's mean charges of an element differed by 0.01 e in the median, and by about 0.3 e at most, in perchlorates, where our DFT code's match a calculation with all the electrons."}, "notes": ["Sites are numbered by element in the order of the structure's list, and are given only where an element's atoms differ by 0.05 e or more.", "A Bader charge is not an oxidation state: in a salt it's usually smaller, and in an alloy it also counts how the atoms share the space.", "Our own script averages the atoms' charges, and gives any maximum of the density on a bond between two like atoms of a non-metal or metalloid to those atoms.", "Electrons between the atoms, as in an electride, count as an atom's unless the density has a maximum there.", "The values leave out spin–orbit coupling."], "values": {"mean_charges_e": {"Pd": -0.84, "Au": -0.92, "Al": 1.97}, "charges_of_unlike_sites_e": {"Pd1": -1.13, "Pd2": -0.77}, "mean_basin_volumes_Å3": {"Pd": 18.3, "Au": 20.8, "Al": 6.0}}, "structure": {"cell": {"a": 9.791, "c": 4.144}, "sites": [["Pd", "2a", 0, 0, 0], ["Pd", "8h", 0.316, 0.4071, 0], ["Au", "8h", 0.106, 0.6163, 0], ["Al", "8h", 0.1164, 0.2295, 0]], "relaxed_in": "r²SCAN", "starting_structure": "a calculated one from the Alexandria database"}, "ground_state": {"method": "r²SCAN", "program": "our DFT code", "energy_above_hull_meV_per_atom": 48, "magnetic_order": "none"}, "run_times": {"this_property": ["Our DFT code, r²SCAN single point with Bader charges (13 atoms, 648 k-points): 17 s on 16 vCPUs (AMD EPYC)."]}}